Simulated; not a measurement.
{"material": "amorphous SiO₂/largely crystalline HfO₂ with an oxide layer of 50% Ce and 50% Mg", "family": "dipole layers between amorphous silica and largely crystalline hafnia", "design": {"dopant": "Ce", "codopant": "Mg", "share": 50}, "added_cations_1e14_per_cm2": {"Ce": 3.63, "Mg": 3.63}, "method": "Learned potentials made this structure. NEP89 quenched the two films, and PET-MAD relaxed them, and then, with every mass set to 25 u, melted the middle of the stack at 5000 K, held it at 3200 K for 4.5 ps, cooled it to 1400 K in 9 ps and then to 100 K, and relaxed it. r²SCAN at 500 eV (PAW, Γ point, dipole correction) then relaxed it for up to 12 steps, towards 0.12 eV/Å. Atoms tagged 0 stayed where the potentials put them, and those tagged 2 moved as one body. The undoped stacks' and crystalline oxides' values were calculated beforehand in the DFT code, with the same PAW files. A threshold shift is the vacuum step of a blank, which is the same stack with a layer of HfO₂, less this stack's.", "check_against_measurements": "This method missed its check: for six elements, differences between mean shifts were 0.32 V off, where 0.25 was allowed and predicting no change gives 0.44. That supports a large change's direction, and not its size. The other quantities are unchecked. No measured shift was compared for Ce.", "limits": "There is no silicon channel, gate metal or fixed charge, and the layer was put at the interface by hand. The potentials have no explicit long-range electrostatics. PET-MAD's energies favour large dipoles more than r²SCAN's do, so it probably exaggerates differences between layers. The slab's free faces can set its gap. The melt's height is fixed by an assumed volume for each oxide, which the added thickness mostly repeats.", "note": "This is one small glass. Its step scatters from glass to glass by 0.6 to 1.2 V, depending on the layer, so only the mean of many is a prediction. A state's shares are as the DFT code divides it among the atoms, and another division would give other shares.", "zero_of_the_shifts": "The blank only adds HfO₂ to HfO₂, which should shift nothing, yet its vacuum step lies 0.26 ± 0.05 V from that of the stack with no layer, for an unknown cause. So the zero of these shifts is unsure by about that much, and those from the blank were mostly more negative than the measured ones.", "threshold_shift_of_all_cells_V": {"mean": -0.422, "standard_error": 0.064, "cells": 125, "mean_from_the_stack_with_no_layer": -0.147}, "r2SCAN": {"vacuum_step_hafnia_less_silica_eV": -1.274, "slab_gap_eV": 1.794, "highest_filled_state_shares": {"O": 0.91, "Si": 0.01, "Hf": 0.02, "Ce": 0.05, "Mg": 0.0}, "lowest_empty_state_shares": {"O": 0.03, "Si": 0.0, "Hf": 0.0, "Ce": 0.97, "Mg": 0.0}, "threshold_shift_V": -0.095, "largest_force_left_eV_per_angstrom": 0.256, "dopants": {"Ce": {"effective_coordination_number": 3.94, "oxygen_bond_angstrom": 2.158, "share_of_its_oxygens_on_Si": 0.5, "share_of_its_oxygens_on_Hf": 0.38}, "Mg": {"effective_coordination_number": 4.01, "oxygen_bond_angstrom": 1.968, "share_of_its_oxygens_on_Si": 0.53, "share_of_its_oxygens_on_Hf": 0.41}}, "Si_O_Si_bridges": 41, "oxygens_on_one_Si": 14, "O_O_bonds": 0}, "structure_from_the_learned_potentials": {"cell_angstrom": [10.5, 10.5, 29.0], "elements": "O O Si O O O O Si Si O O Si O O O Si O O Si Si Si O O Si O O O Si O O Si Si O O O O O Si Si O O O Si Si O O Si O O Si O O O O O O O O O Si O Si Si O O O O Si Si O O Si Hf O O O Hf Hf O O O Hf O Hf O Hf Hf O O Hf Hf O O O O Hf O O O O Hf Hf O Hf Hf O O O O O O O O O Hf Hf Hf Hf O O O O O Hf O O Hf O O O O Hf O O O Hf Hf O O O Hf O O O Ce O O Mg Mg O O Ce Mg O Ce O Ce O O Mg O O O O", "tags": "10001011101011000110110111110011001110110101000100010101111001010000100011221212111121222222212221121212211211221112122212211111111212221122122111111111111111111111", "positions_angstrom": [[9.72, 3.12, 9.971], [0.514, 7.755, 8.123], [7.578, 5.099, 6.161], [5.448, 2.96, 7.516], [3.114, 0.14, 11.047], [6.96, 9.418, 5.944], [9.264, 7.468, 12.385], [1.6, 5.153, 13.071], [2.626, 0.56, 9.576], [1.35, 4.02, 5.577], [5.293, 10.418, 13.806], [0.034, 3.964, 6.561], [1.314, 1.488, 9.587], [5.402, 5.47, 19.678], [3.249, 5.728, 5.807], [6.077, 6.374, 8.415], [7.47, 6.648, 5.588], [9.874, 6.342, 9.951], [10.241, 1.632, 9.954], [3.808, 7.034, 6.571], [5.322, 2.966, 11.057], [10.117, 8.067, 15.475], [5.039, 7.69, 5.743], [3.506, 3.157, 13.682], [1.264, 7.782, 11.293], [10.063, 0.89, 11.388], [5.826, 1.521, 10.538], [5.445, 7.859, 10.766], [6.71, 7.757, 7.848], [0.316, 5.029, 7.753], [6.5, 0.18, 9.922], [8.68, 0.618, 12.176], [4.504, 6.445, 7.945], [2.979, 3.756, 7.648], [2.015, 8.969, 17.209], [5.653, 9.299, 10.068], [0.994, 5.832, 14.379], [4.164, 3.02, 8.472], [10.388, 6.935, 11.442], [3.554, 1.847, 14.61], [4.05, 3.232, 5.324], [1.99, 6.045, 9.556], [5.555, 2.891, 5.909], [1.611, 9.008, 18.762], [9.461, 0.794, 8.755], [3.743, 1.508, 8.881], [9.966, 0.881, 7.226], [7.721, 10.399, 10.99], [0.534, 10.145, 6.913], [2.902, 4.169, 6.057], [2.411, 9.718, 8.653], [6.111, 6.556, 10.014], [6.595, 4.036, 5.397], [0.41, 5.406, 11.93], [0.008, 2.388, 6.949], [3.212, 9.698, 15.261], [5.947, 7.832, 12.284], [3.82, 7.708, 10.718], [5.556, 9.382, 16.57], [0.559, 6.25, 8.764], [9.084, 4.483, 5.996], [7.475, 3.5, 12.912], [1.488, 8.949, 7.567], [4.593, 3.777, 9.841], [8.576, 0.774, 6.416], [6.12, 1.372, 5.734], [6.996, 5.216, 7.697], [7.029, 0.372, 6.67], [2.532, 6.794, 10.904], [2.605, 8.134, 6.681], [6.599, 0.377, 8.295], [6.583, 7.89, 6.224], [9.333, 3.775, 19.513], [0.604, 7.827, 19.133], [6.453, 5.487, 23.667], [1.534, 0.239, 21.861], [4.034, 3.793, 19.499], [2.645, 8.986, 22.143], [8.611, 4.646, 12.915], [9.31, 3.737, 21.663], [2.869, 1.921, 20.027], [9.329, 7.072, 19.524], [8.105, 7.172, 17.939], [6.666, 2.265, 18.251], [4.01, 1.989, 23.632], [1.831, 1.788, 18.113], [0.058, 0.236, 23.249], [4.064, 0.24, 21.667], [9.259, 1.988, 23.623], [2.648, 1.989, 22.152], [7.895, 5.486, 22.14], [9.258, 5.492, 23.619], [6.454, 8.982, 23.668], [1.001, 1.236, 16.382], [1.202, 1.987, 23.675], [5.309, 0.233, 23.252], [4.061, 3.736, 21.668], [5.401, 8.903, 19.696], [5.345, 3.831, 17.832], [6.78, 3.734, 21.861], [4.293, 7.136, 19.548], [5.308, 7.234, 23.246], [6.421, 5.452, 16.052], [5.308, 3.735, 23.253], [7.896, 1.986, 22.145], [8.081, 5.484, 20.036], [0.0, 2.244, 18.994], [1.531, 3.737, 21.862], [6.52, 3.701, 14.142], [8.581, 10.274, 17.75], [9.308, 7.236, 21.656], [6.781, 0.235, 21.858], [0.863, 10.437, 19.011], [1.446, 10.029, 13.398], [6.884, 8.986, 18.163], [0.056, 3.737, 23.251], [4.791, 0.548, 15.638], [2.645, 5.488, 22.146], [1.2, 5.489, 23.669], [9.312, 0.24, 21.661], [10.417, 5.334, 18.928], [4.059, 7.234, 21.662], [6.453, 1.983, 23.672], [4.491, 0.344, 19.591], [2.863, 5.495, 20.088], [4.11, 4.393, 14.539], [9.381, 0.35, 19.402], [6.14, 1.856, 16.339], [2.5, 3.692, 18.092], [4.155, 7.214, 14.829], [2.867, 9.006, 19.848], [0.056, 7.236, 23.243], [8.007, 3.839, 17.991], [1.527, 7.237, 21.851], [4.011, 8.984, 23.618], [7.895, 8.985, 22.138], [3.888, 8.136, 16.506], [6.291, 0.348, 18.655], [6.779, 7.236, 21.85], [1.202, 8.983, 23.668], [6.688, 5.56, 18.038], [9.26, 8.987, 23.613], [4.009, 5.489, 23.623], [5.361, 2.24, 19.814], [9.359, 6.415, 14.698], [8.341, 8.97, 19.963], [6.6, 3.858, 11.53], [1.759, 5.56, 18.446], [7.682, 8.615, 12.93], [7.478, 7.29, 14.392], [4.299, 2.82, 12.29], [3.468, 9.853, 12.98], [5.511, 3.655, 15.803], [2.846, 5.882, 12.231], [5.691, 6.056, 14.059], [3.642, 0.762, 17.778], [0.707, 9.99, 15.322], [5.544, 7.292, 17.832], [1.989, 3.601, 13.234], [9.313, 4.506, 11.078], [3.122, 6.835, 17.905], [8.782, 10.126, 13.405], [8.06, 2.033, 12.658], [8.134, 1.962, 19.925]]}, "structure_after_r2SCAN": {"cell_angstrom": [10.5, 10.5, 29.0], "elements": "O O Si O O O O Si Si O O Si O O O Si O O Si Si Si O O Si O O O Si O O Si Si O O O O O Si Si O O O Si Si O O Si O O Si O O O O O O O O O Si O Si Si O O O O Si Si O O Si Hf O O O Hf Hf O O O Hf O Hf O Hf Hf O O Hf Hf O O O O Hf O O O O Hf Hf O Hf Hf O O O O O O O O O Hf Hf Hf Hf O O O O O Hf O O Hf O O O O Hf O O O Hf Hf O O O Hf O O O Ce O O Mg Mg O O Ce Mg O Ce O Ce O O Mg O O O O", "tags": "10001011101011000110110111110011001110110101000100010101111001010000100011221212111121222222212221121212211211221112122212211111111212221122122111111111111111111111", "positions_angstrom": [[9.803, 3.153, 9.843], [0.514, 7.755, 8.123], [7.578, 5.099, 6.161], [5.448, 2.96, 7.516], [3.14, 0.016, 11.026], [6.96, 9.418, 5.944], [9.12, 7.531, 12.266], [1.521, 5.144, 13.098], [2.645, 0.532, 9.6], [1.35, 4.02, 5.577], [4.754, 10.283, 13.934], [0.034, 3.964, 6.561], [1.309, 1.424, 9.691], [4.474, 5.319, 19.653], [3.249, 5.728, 5.807], [6.077, 6.374, 8.415], [7.47, 6.648, 5.588], [9.867, 6.325, 9.936], [10.229, 1.64, 9.948], [3.808, 7.034, 6.571], [5.102, 2.853, 11.114], [9.766, 7.882, 15.155], [5.039, 7.69, 5.743], [3.154, 2.905, 13.506], [1.232, 7.768, 11.251], [9.886, 1.027, 11.415], [5.809, 1.526, 10.534], [5.398, 7.862, 10.752], [6.71, 7.757, 7.848], [0.316, 5.029, 7.753], [6.428, 0.164, 9.903], [8.513, 0.629, 12.157], [4.504, 6.445, 7.945], [2.979, 3.756, 7.648], [1.282, 8.858, 17.073], [5.582, 9.278, 10.01], [0.988, 5.725, 14.476], [4.164, 3.02, 8.472], [10.307, 7.003, 11.405], [2.905, 1.663, 14.477], [4.05, 3.232, 5.324], [1.968, 5.984, 9.557], [5.555, 2.891, 5.909], [0.737, 8.866, 18.576], [9.461, 0.794, 8.755], [3.743, 1.508, 8.881], [9.966, 0.881, 7.226], [7.64, 10.365, 10.971], [0.534, 10.145, 6.913], [2.902, 4.169, 6.057], [2.411, 9.718, 8.653], [6.104, 6.562, 10.02], [6.595, 4.036, 5.397], [0.262, 5.53, 12.064], [0.008, 2.388, 6.949], [2.531, 9.514, 15.151], [5.816, 7.882, 12.29], [3.776, 7.646, 10.703], [4.696, 9.196, 16.575], [0.559, 6.25, 8.764], [9.084, 4.483, 5.996], [7.324, 3.482, 12.984], [1.488, 8.949, 7.567], [4.542, 3.756, 9.867], [8.576, 0.774, 6.416], [6.12, 1.372, 5.734], [6.996, 5.216, 7.697], [7.029, 0.372, 6.67], [2.488, 6.746, 10.887], [2.605, 8.134, 6.681], [6.599, 0.377, 8.295], [6.583, 7.89, 6.224], [8.449, 3.623, 19.428], [-0.307, 7.697, 18.9], [5.51, 5.331, 23.576], [0.591, 0.083, 21.77], [3.146, 3.643, 19.394], [1.702, 8.83, 22.052], [8.505, 4.539, 12.681], [8.368, 3.582, 21.572], [1.938, 1.758, 19.921], [8.462, 6.934, 19.449], [7.21, 7.056, 17.925], [5.799, 2.091, 18.248], [3.068, 1.833, 23.54], [0.933, 1.659, 17.985], [-0.884, 0.08, 23.157], [3.121, 0.084, 21.576], [8.317, 1.833, 23.531], [1.705, 1.833, 22.061], [6.952, 5.33, 22.048], [8.315, 5.336, 23.527], [5.512, 8.826, 23.576], [0.226, 1.147, 16.203], [0.259, 1.831, 23.584], [4.367, 0.078, 23.161], [3.119, 3.58, 21.577], [4.47, 8.749, 19.675], [4.537, 3.69, 17.764], [5.838, 3.579, 21.769], [3.344, 6.988, 19.462], [4.366, 7.078, 23.154], [5.602, 5.465, 16.05], [4.366, 3.579, 23.162], [6.954, 1.83, 22.054], [7.164, 5.334, 19.932], [-0.902, 2.095, 18.88], [0.589, 3.581, 21.771], [6.768, 3.852, 14.417], [7.621, 10.197, 17.736], [8.366, 7.08, 21.565], [5.838, 0.08, 21.767], [-0.025, 10.287, 18.824], [1.073, 9.842, 13.13], [5.975, 8.833, 18.184], [-0.886, 3.581, 23.16], [4.011, 0.432, 15.695], [1.702, 5.333, 22.054], [0.258, 5.334, 23.578], [8.37, 0.085, 21.569], [9.531, 5.184, 18.875], [3.116, 7.078, 21.57], [5.511, 1.827, 23.58], [3.549, 0.199, 19.514], [1.933, 5.343, 19.991], [3.996, 4.06, 14.261], [8.518, 0.207, 19.329], [5.439, 1.699, 16.287], [1.61, 3.55, 17.988], [3.698, 7.183, 14.606], [1.925, 8.84, 19.738], [-0.887, 7.08, 23.152], [7.136, 3.68, 17.909], [0.585, 7.081, 21.76], [3.068, 8.829, 23.527], [6.952, 8.83, 22.046], [3.115, 7.904, 16.357], [5.333, 0.196, 18.607], [5.836, 7.08, 21.759], [0.26, 8.828, 23.576], [5.818, 5.417, 18.084], [8.318, 8.832, 23.522], [3.067, 5.334, 23.532], [4.439, 2.089, 19.77], [9.216, 6.151, 14.407], [7.45, 8.826, 19.902], [6.154, 3.826, 11.874], [0.873, 5.398, 18.332], [7.556, 8.537, 13.022], [7.293, 6.988, 14.289], [3.93, 2.482, 12.14], [3.148, 9.515, 12.915], [5.283, 3.531, 15.682], [2.757, 5.846, 12.228], [5.344, 6.001, 14.035], [2.791, 0.682, 17.66], [0.188, 9.942, 14.978], [4.658, 7.124, 17.829], [1.724, 3.556, 13.035], [9.398, 4.488, 10.99], [2.251, 6.643, 17.759], [8.65, 10.125, 13.398], [7.781, 1.972, 12.694], [7.237, 1.817, 19.856]]}, "run_times": ["melt and quench of 2 cells with the learned potential PET-MAD, 64 runs (164 atoms): 2,116 to 5,305 s each on 4 vCPUs (AMD EPYC, Intel Xeon).", "r²SCAN relaxation, 128 runs (164 atoms): 418 to 20,547 s each on 16 vCPUs (AMD EPYC, Intel Xeon).", "HSE06 single point, 4 runs (164 atoms): 503 to 865 s each on 16 vCPUs (AMD EPYC, Intel Xeon)."]}